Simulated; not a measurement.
{"formula": "La12Ni6Ge", "space_group": "Im-3", "property": "optical response and colour of a metal", "method": {"name": "r²SCAN", "program": "dft", "known_error": "In our tests on 21 metals, its reflectance near 633 nm missed the measured one by 4 percentage points in the median, but by 19 to 28 in copper, TiN and AuAl₂, and in an earlier test by 38 in VN."}, "notes": ["The spectrum is that of independent particles, without local fields or spin–orbit coupling. The free electrons' damping isn't calculated, but taken as 0.1 eV. The transitions between bands are smeared by 0.1 eV, and their lifetimes, which would smooth peaks and dips, are left out.", "A reflectance is a flat surface's at normal incidence, and the colour is that of its mirror reflection in daylight. They and ε are means over polarisations. The film is free-standing and has that mean ε, and the sunlight is AM1.5G. The sphere is far smaller than the wavelength, and a value for a range is a mean over photon energy.", "r²SCAN misplaces the f levels of La, so the transitions from or to them are unreliable.", "The lowest plasmon is taken as the first energy at which ε₁ rises through zero with an ε₂ under 2, or under 5 if that zero is sharp. The strongest peak of energy loss can lie far higher. Over 8 eV ε₁ often grazes zero, so the plasmon can be many eV wide, and another zero could have counted. Its energy hasn't been tested against measurement."], "values": {"unscreened_plasma_energy_of_free_electrons_eV": 2.04, "lowest_plasmon_eV": 11.04, "interband_onset_eV": null, "reflectance_percent": {"450 nm": 52, "550 nm": 55, "633 nm": 57, "650 nm": 58}, "permittivity_at_633_nm": {"ε1": -4.3, "ε2": 17}, "interband_ε2": {"0.5 eV": 80, "0.75 eV": 57, "1 eV": 47, "1.25 eV": 36, "1.5 eV": 26, "2 eV": 17, "3 eV": 13, "5 eV": 5.6}, "plasmonic_quality_−ε1/ε2_at_633_nm": 0.25, "colour_CIELAB": {"L*": 79, "a*": 0, "b*": 3, "C*": 3}, "sunlight_absorbed_by_an_opaque_piece_percent": 38, "daylight_through_a_10_nm_film_percent": 26, "absorption_of_a_small_sphere_in_water_um2_per_um3": {"400 to 700 nm": 18, "700 to 1350 nm": 4.8}, "mean_interband_ε2_from_800_to_2500_nm": 47}, "structure": {"cell": {"a": 10.149}, "sites": [["La", "24g", 0, 0.1793, 0.3093], ["Ni", "12e", 0.1265, 0, 0.5], ["Ge", "2a", 0, 0, 0]], "relaxed_in": "r²SCAN", "starting_structure": "a calculated one from the Alexandria database"}, "ground_state": {"method": "r²SCAN", "program": "dft", "energy_above_hull_meV_per_atom": 26, "magnetic_order": "none"}, "notes_on_the_results": {"notes": ["With the transitions between bands, the lowest plasmon lies at 11.04 eV, where the mean ε₁ rises through zero and ε₂, with the free electrons' part, is 0.76.", "The mean ε₂ of the transitions between bands is already over 1 at 0.3 eV, the lowest energy that is looked at, so no onset is given. A clear window, in which it stays under 1 just above the plasmon, is looked for only where the plasmon lies under 5 eV.", "The absorption of a small sphere of it in water has no strong, clear peak between 0.5 and 5 eV, but rises to 94 μm² per μm³ by 5 eV. The sphere's plasmon needs ε₁ near −3.5 and a small ε₂."]}, "run_times": {"this_property": ["r²SCAN single point with independent-particle optics (19 atoms, 5×5×5 k-mesh, 445 bands, k·p interpolation between the k-points): 5.0 min on 4 vCPUs (AMD EPYC)."]}}